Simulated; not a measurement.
{"material": "amorphous Tb₀.₇Hf₀.₃O₁N₀.₄₃ on 4H-SiC", "family": "amorphous insulators on GaN and silicon carbide", "design": {"channel": "4H-SiC", "host": "Tb", "guest": "Hf", "share": 0.3, "nitrogen": 0.3}, "what": "one cell of amorphous Tb₀.₇Hf₀.₃O₁N₀.₄₃", "formula": "Hf12Tb28N18O39", "method": "Quenched from the melt with the learned potential PET-MAD, which also gave the vibrations, and relaxed with its cell in r²SCAN (our DFT code). The gap with vibrations is from one snapshot, so its difference from the gap at rest is noisy. A gap is at Γ. It passes over one filled level for every 20 anions, and up to as many empty ones that are spread over fewer than ten atoms. The optical permittivity is from r²SCAN in VASP.", "check_against_measurements": {"summary": "Barriers for holes were compared with 18 photoemission values from three groups, mostly of simple oxides on GaN. A change of insulator within one group's values was 0.63 eV off, against 1.03 eV for predicting no change, but among the metal oxides alone it was hardly better than predicting no change. Barriers for electrons failed the same check (1.6 eV off, no better than no change), and oxynitrides, the interface's own dipole and the other properties are unchecked.", "properties": {"barrier for holes": {"bar": "missed, with an error in a change of 0.63 eV, where 0.5 was allowed and predicting no change gives 1.03", "least_change_taken_as_resolved": "0.65 eV"}}, "failed": {"barrier for electrons": "an error in a change of 1.63 eV, against a bar of 0.50 and 1.60 for predicting no change"}}, "known_limit": "Against 12 measured cases on GaN and SiC, ten of this method's conduction edges were within about 0.8 eV, as often high as low. MgO's was about 3 eV too low, and that of an oxide of Al and Ti 1.5 eV too high. So a change in the barrier for electrons between insulators was no better than predicting none. Where our DFT code holds a lanthanide's 4f shell in the core, it uses pslibrary's PAW files with an added f projector. That projector was set by agreement with VASP, so a repeat in VASP isn't wholly independent.", "caveats": ["The learned potential treated Tb as Y. DFT has Tb with its 4f shell in the core, so the edges leave out any 4f levels.", "By our own rule, a cell is partly crystallised if its cations' strongest Bragg peak is over half a perfect crystal's. Glassy ones have 0.15 to 0.4 of it, and some lie between.", "The hybrid's gaps of these glasses can miss those of real films by about 2 eV either way. Silica's is 9.9 eV against a measured 8.9 (Afanas'ev and Stesmans, 2000), and MgO's barriers on GaN are 2.3 eV for holes and 0.1 for electrons, against a measured 1.2 and 2.8 (Supardan and colleagues, 2019)."], "quench_ps": 13.8, "partly_crystallised": false, "density_g_cm3": 8.4, "optical_permittivity_zz": 4.7, "gap_ev": {"r2scan": 2.755, "hse06": 3.52, "dielectric_dependent_pbe0": 3.968, "dielectric_dependent_pbe0_with_vibrations": 3.748}, "cations": {"Hf": {"anions_around": 5.583, "median_bond_angstrom": 2.121}, "Tb": {"anions_around": 6.036, "median_bond_angstrom": 2.336}}, "largest_force_left_ev_angstrom": 0.026, "structure_from_learned_potential": {"lattice_angstrom": [[11.361, 0.0, 0.0], [0.0, 11.361, 0.0], [0.0, 0.0, 11.361]], "sites_fractional": [["O", 0.9236, 0.7751, 0.7322], ["Hf", 0.5665, 0.9014, 0.9635], ["Hf", 0.016, 0.5947, 0.0345], ["Hf", 0.6392, 0.2466, 0.5254], ["O", 0.4885, 0.6702, 0.448], ["O", 0.2362, 0.2634, 0.8065], ["O", 0.24, 0.9529, 0.5245], ["Tb", 0.3892, 0.0699, 0.4839], ["O", 0.1886, 0.9124, 0.2148], ["Tb", 0.2582, 0.5026, 0.1641], ["N", 0.4785, 0.4431, 0.8709], ["Tb", 0.3388, 0.0972, 0.8957], ["Hf", 0.2344, 0.3031, 0.373], ["O", 0.6973, 0.9245, 0.8273], ["O", 0.7197, 0.4423, 0.3529], ["N", 0.0963, 0.7858, 0.9908], ["O", 0.8864, 0.5998, 0.3993], ["Tb", 0.6334, 0.443, 0.7375], ["N", 0.0737, 0.4042, 0.3779], ["O", 0.9269, 0.4688, 0.1336], ["O", 0.3516, 0.1533, 0.3143], ["Hf", 0.7093, 0.2986, 0.242], ["O", 0.6949, 0.7816, 0.286], ["Tb", 0.0944, 0.396, 0.6701], ["O", 0.1641, 0.7009, 0.4645], ["Tb", 0.5969, 0.8269, 0.4804], ["Tb", 0.2369, 0.1151, 0.1637], ["N", 0.1627, 0.0662, 0.98], ["N", 0.2515, 0.2347, 0.536], ["Tb", 0.3179, 0.606, 0.5252], ["O", 0.0177, 0.5638, 0.5952], ["O", 0.5457, 0.098, 0.8831], ["Tb", 0.372, 0.3062, 0.6678], ["N", 0.9915, 0.2448, 0.5941], ["Tb", 0.1368, 0.1004, 0.6422], ["Tb", 0.5572, 0.279, 0.9732], ["Tb", 0.1114, 0.2833, 0.9496], ["O", 0.8533, 0.2422, 0.3204], ["N", 0.327, 0.4635, 0.3611], ["Tb", 0.7923, 0.099, 0.976], ["O", 0.5068, 0.9414, 0.3552], ["O", 0.3284, 0.0684, 0.7077], ["O", 0.9407, 0.905, 0.2713], ["Tb", 0.8399, 0.3922, 0.9632], ["Tb", 0.774, 0.5896, 0.2329], ["Tb", 0.095, 0.7781, 0.6332], ["Tb", 0.2946, 0.819, 0.0297], ["O", 0.2792, 0.4811, 0.6712], ["N", 0.5072, 0.1745, 0.6105], ["Hf", 0.8, 0.8653, 0.1659], ["O", 0.6752, 0.9763, 0.0939], ["O", 0.7154, 0.6123, 0.7481], ["O", 0.7655, 0.8076, 0.5515], ["O", 0.4109, 0.1675, 0.066], ["O", 0.6647, 0.1901, 0.1093], ["Tb", 0.8486, 0.9464, 0.6575], ["Tb", 0.5243, 0.4808, 0.3811], ["Tb", 0.7957, 0.734, 0.8875], ["N", 0.6346, 0.745, 0.0123], ["N", 0.8847, 0.7198, 0.114], ["O", 0.282, 0.7192, 0.6894], ["N", 0.9759, 0.3449, 0.82], ["N", 0.5893, 0.2314, 0.3513], ["Hf", 0.0506, 0.9519, 0.9097], ["Tb", 0.0902, 0.9758, 0.3826], ["Tb", 0.8393, 0.6412, 0.6041], ["Tb", 0.3097, 0.5533, 0.8557], ["O", 0.7671, 0.3611, 0.6087], ["N", 0.1069, 0.636, 0.2088], ["O", 0.5651, 0.5866, 0.2216], ["O", 0.0106, 0.9494, 0.558], ["N", 0.1912, 0.3118, 0.1465], ["N", 0.3645, 0.6369, 0.0459], ["O", 0.1562, 0.4979, 0.967], ["O", 0.4998, 0.9191, 0.6233], ["N", 0.3995, 0.8907, 0.8751], ["Tb", 0.5484, 0.5696, 0.0254], ["Hf", 0.0539, 0.8041, 0.1658], ["Hf", 0.0594, 0.5818, 0.3808], ["Tb", 0.5111, 0.7706, 0.2284], ["N", 0.7353, 0.1089, 0.6227], ["O", 0.1527, 0.9186, 0.76], ["O", 0.9338, 0.0692, 0.8052], ["O", 0.6762, 0.4223, 0.0917], ["N", 0.719, 0.2838, 0.8499], ["O", 0.536, 0.4075, 0.5686], ["Hf", 0.8661, 0.2353, 0.7239], ["Hf", 0.3383, 0.8892, 0.7107], ["O", 0.9026, 0.9452, 0.0209], ["Hf", 0.5895, 0.0556, 0.7136], ["Tb", 0.8983, 0.3608, 0.463], ["Tb", 0.5211, 0.0859, 0.2119], ["Tb", 0.0069, 0.2942, 0.2122], ["O", 0.8949, 0.5739, 0.913], ["O", 0.4475, 0.9133, 0.1129], ["O", 0.1074, 0.1489, 0.312], ["O", 0.9226, 0.2309, 0.0447]]}, "structure_after_r2scan": {"lattice_angstrom": [[11.774, 0.331, 0.001], [0.331, 11.172, 0.255], [0.001, 0.255, 11.239]], "sites_fractional": [["O", 0.9184, 0.7726, 0.7322], ["Hf", 0.561, 0.9053, 0.9675], ["Hf", 0.997, 0.5868, 0.0495], ["Hf", 0.6394, 0.2488, 0.5245], ["O", 0.4844, 0.6746, 0.4383], ["O", 0.257, 0.3079, 0.8269], ["O", 0.2587, 0.9433, 0.5237], ["Tb", 0.3938, 0.0723, 0.4886], ["O", 0.1962, 0.891, 0.1999], ["Tb", 0.2435, 0.5101, 0.1578], ["N", 0.4835, 0.4456, 0.8617], ["Tb", 0.3413, 0.1118, 0.8942], ["Hf", 0.2366, 0.3158, 0.3661], ["O", 0.6944, 0.9236, 0.8299], ["O", 0.7146, 0.4397, 0.3527], ["N", 0.1052, 0.7992, 0.9746], ["O", 0.8829, 0.5869, 0.4016], ["Tb", 0.6335, 0.4487, 0.7312], ["N", 0.0719, 0.4046, 0.3864], ["O", 0.9177, 0.4606, 0.1433], ["O", 0.3575, 0.1615, 0.3145], ["Hf", 0.7123, 0.2972, 0.2395], ["O", 0.6978, 0.7741, 0.2885], ["Tb", 0.0992, 0.3883, 0.6532], ["O", 0.1532, 0.7156, 0.4616], ["Tb", 0.5937, 0.8186, 0.4971], ["Tb", 0.2469, 0.1042, 0.172], ["N", 0.1703, 0.0797, 0.9775], ["N", 0.2483, 0.2454, 0.5353], ["Tb", 0.3146, 0.6204, 0.5159], ["O", 0.0257, 0.5727, 0.5946], ["O", 0.5425, 0.1047, 0.8759], ["Tb", 0.3745, 0.311, 0.6602], ["N", 0.9876, 0.2397, 0.5897], ["Tb", 0.1341, 0.0947, 0.6085], ["Tb", 0.5614, 0.2783, 0.9683], ["Tb", 0.1151, 0.2946, 0.9557], ["O", 0.849, 0.2366, 0.3297], ["N", 0.3209, 0.4732, 0.3584], ["Tb", 0.7976, 0.0946, 0.9802], ["O", 0.5157, 0.9441, 0.3647], ["O", 0.3163, 0.0812, 0.7038], ["O", 0.9516, 0.8851, 0.284], ["Tb", 0.8404, 0.3891, 0.9625], ["Tb", 0.7622, 0.5856, 0.2262], ["Tb", 0.096, 0.7662, 0.657], ["Tb", 0.2964, 0.8163, 0.0242], ["O", 0.2726, 0.4879, 0.6539], ["N", 0.5092, 0.1738, 0.604], ["Hf", 0.809, 0.8665, 0.1868], ["O", 0.6843, 0.9634, 0.0907], ["O", 0.7125, 0.6181, 0.7405], ["O", 0.7675, 0.8168, 0.546], ["O", 0.4165, 0.1756, 0.0667], ["O", 0.6686, 0.1843, 0.1145], ["Tb", 0.8568, 0.9505, 0.6432], ["Tb", 0.5156, 0.4746, 0.3721], ["Tb", 0.782, 0.7351, 0.8868], ["N", 0.6193, 0.7383, 0.001], ["N", 0.876, 0.7256, 0.1065], ["O", 0.2862, 0.7211, 0.6996], ["N", 0.9788, 0.3398, 0.8149], ["N", 0.5883, 0.2416, 0.3476], ["Hf", 0.0589, 0.9711, 0.9083], ["Tb", 0.1169, 0.9204, 0.3856], ["Tb", 0.8455, 0.6449, 0.6073], ["Tb", 0.3014, 0.5287, 0.8518], ["O", 0.7651, 0.3606, 0.6066], ["N", 0.0928, 0.6383, 0.2077], ["O", 0.5615, 0.5883, 0.2177], ["O", 0.0221, 0.9338, 0.5556], ["N", 0.1837, 0.3047, 0.1644], ["N", 0.3513, 0.6231, 0.0341], ["O", 0.1421, 0.4984, 0.9784], ["O", 0.497, 0.9195, 0.6303], ["N", 0.4012, 0.9023, 0.8764], ["Tb", 0.5359, 0.5693, 0.0208], ["Hf", 0.0523, 0.8158, 0.1446], ["Hf", 0.0517, 0.5845, 0.3851], ["Tb", 0.5162, 0.7765, 0.241], ["N", 0.7316, 0.1105, 0.6251], ["O", 0.1525, 0.9316, 0.755], ["O", 0.9213, 0.063, 0.8088], ["O", 0.6788, 0.4244, 0.0918], ["N", 0.7255, 0.282, 0.8538], ["O", 0.5352, 0.4111, 0.5664], ["Hf", 0.8706, 0.237, 0.7231], ["Hf", 0.3341, 0.8956, 0.7134], ["O", 0.93, 0.9578, 0.0484], ["Hf", 0.5935, 0.0494, 0.7138], ["Tb", 0.8879, 0.3709, 0.4551], ["Tb", 0.5236, 0.0956, 0.2171], ["Tb", 0.0088, 0.2594, 0.2262], ["O", 0.8919, 0.5725, 0.9146], ["O", 0.4466, 0.9193, 0.1167], ["O", 0.1175, 0.111, 0.3238], ["O", 0.9209, 0.2257, 0.055]]}, "run_times": ["r²SCAN and HSE06 on the channel's crystal in our DFT code (8 atoms): 8 s on 16 vCPUs (Intel Xeon).", "melt, quench and vibrations of the glass with PET-MAD, 6 runs (97 atoms): 1,606 to 2,038 s each on 4 vCPUs (AMD EPYC).", "r²SCAN relaxation of the glass in our DFT code, 6 runs (97 atoms): 397 to 690 s each on 16 vCPUs (AMD EPYC, Intel Xeon).", "levels of the glass in our DFT code, once with HSE06 and twice with dielectric-dependent PBE0, 6 runs (97 atoms): 275 to 906 s each on 16 vCPUs (AMD EPYC, Intel Xeon).", "melt and quench of the insulator on the channel with PET-MAD, 10 runs (276 atoms): 806 to 1,476 s each on 16 vCPUs (AMD EPYC, Intel Xeon).", "r²SCAN relaxation of the stack in our DFT code, 10 runs (372 atoms): 258 to 613 s each on 16 vCPUs (AMD EPYC, Intel Xeon)."]}